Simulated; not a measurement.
{"formula": "ScZrZn2", "space_group": "Cmcm", "property": "plasma frequency and Fermi velocity", "method": {"name": "r²SCAN", "program": "The DFT code and BoltzTraP2 26.3.1", "known_error": "In our tests on 28 metals, its plasma frequencies missed the measured ones by 13% in the median and were mostly too high, most of all in the magnets Fe and FeSn, at 1.7 and 2.6 times the measured."}, "notes": ["BoltzTraP2 interpolated the bands from 830 irreducible k-points. The sums over the Fermi surface are at 300 K, without spin–orbit coupling. The plasma frequency is Drude's, unscreened. All electrons are taken to have one mean free path λ, which isn't calculated. Correlations that make electrons heavier are left out.", "These are the figures of the magnetic order that is given, and can change much with that order."], "caution": "The crystal's structure or ground state is in some doubt; see the notes after the results.", "values": {"plasma_frequency_eV": 2.75, "rms_fermi_velocity_1e5_m_per_s": 2.94, "resistivity_times_mean_free_path_1e-16_ohm_m2": 21.6, "lowest_plasma_frequency_eV": 2.51, "highest_plasma_frequency_eV": 3.01, "resistivity_times_mean_free_path_along_best_axis_1e-16_ohm_m2": 17.5, "resistivity_times_mean_free_path_along_worst_axis_1e-16_ohm_m2": 26.1}, "structure": {"cell": {"a": 6.674, "b": 9.411, "c": 4.688}, "sites": [["Sc", "4c", 0, 0.1255, 0.25], ["Zr", "4c", 0, 0.6235, 0.25], ["Zn", "8g", 0.2448, 0.8747, 0.25]], "relaxed_in": "r²SCAN", "starting_structure": "a calculated one from the Open Quantum Materials Database"}, "ground_state": {"method": "r²SCAN", "program": "dft", "energy_above_hull_meV_per_atom": 16, "magnetic_order": "antiferromagnetic", "kind_of_order_is_decided_in_this_method": false}, "notes_on_the_results": {"notes": ["The plasma frequency is 3.01 eV along c, 2.70 along a and 2.51 along b, with a root mean square of 2.75. On their own k-mesh, these sums have 0.61 states per eV and atom at the Fermi level.", "The resistivity times λ is 17.5 × 10⁻¹⁶ Ω m² along c, 23.1 along a and 26.1 along b, with a harmonic mean of 21.6.", "The remaining notes are on the crystal's structure and ground state.", "Another structure of this formula, one from Alexandria in space group P4/mmm, lies 8 meV per atom below the crystal.", "The magnetic order is undecided, since the lowest states are too close to rank with confidence. Only some starts reach its moments, and DFT often gives such a metal moments that the real one lacks, so this one's may not be real."]}, "run_times": {"this_property": ["r²SCAN single point with band energies, 7 runs (16 atoms, 324 k-points, spin-polarised): from 40 s (bands at 60 k-points) to 1.9 min (bands at 830 k-points) on 16 vCPUs (AMD EPYC), summing to 7.8 min.", "BoltzTraP2, band interpolation and Boltzmann transport, 4 runs (16 atoms, 20 bands): from 3 s (60 irreducible k-points) to 6 s (830 irreducible k-points) on 4 vCPUs (AMD EPYC), summing to 15 s.", "Together these used 2.1 vCPU-hours."]}}